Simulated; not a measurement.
{"material": "amorphous Si₆₄Al₂₀Ti₁₆ oxide", "nominal_atomic_percent": {"Al": 6.9, "O": 65.52, "Si": 22.07, "Ti": 5.52}, "how_its_cells_were_made": "The learned potential PET-MAD-S 1.6 cooled 6 melts of about 100 atoms (starting temperature 3800 to 4300 K) at 84 to 96 K/ps, with its pressure corrected to DFT's, to 45% of their starting temperature, and then to 300 K in a few ps. VASP, in r²SCAN+rVV10 without spin, then relaxed each glass's atoms and volume at 0 K. Springs kept the hot anions from pairing. So fast a quench leaves more disorder than a real glass has, and the composition may really crystallise or unmix.", "cell": "Number 1 of 6. One cell's values scatter about the glass's.", "atoms_in_the_cell": {"Al": 6, "O": 65, "Si": 22, "Ti": 6}, "structure": {"method": "A learned potential's quench, last relaxed in r²SCAN+rVV10 by our DFT code.", "cubic_cell_side_angstrom": 11.338, "positions_angstrom": {"Al": [[5.41, 9.59, 1.29], [8.34, 0.63, 5.88], [0.0, 7.69, 4.94], [6.98, 7.49, 8.65], [6.82, 4.94, 1.85], [5.67, 0.74, 10.13]], "O": [[0.82, 10.3, 7.93], [5.48, 10.77, 8.89], [0.43, 8.82, 10.45], [4.35, 8.63, 0.19], [5.31, 1.47, 6.8], [4.77, 3.58, 5.26], [0.81, 2.66, 4.28], [9.08, 6.37, 6.68], [2.24, 7.41, 2.74], [8.52, 8.28, 8.42], [0.29, 0.55, 0.09], [8.33, 5.6, 2.37], [0.25, 2.97, 9.38], [7.75, 1.83, 1.78], [2.84, 10.17, 3.93], [4.32, 1.73, 9.83], [0.18, 7.1, 1.11], [7.14, 1.51, 10.54], [1.04, 0.26, 5.33], [2.96, 1.85, 5.72], [3.23, 9.71, 9.48], [5.46, 4.07, 9.63], [7.96, 10.54, 1.82], [7.52, 4.41, 6.37], [7.51, 6.5, 4.65], [2.94, 3.87, 10.24], [9.5, 2.53, 11.26], [0.8, 3.01, 1.12], [11.33, 9.68, 1.55], [3.77, 3.35, 7.76], [9.87, 11.26, 6.41], [10.04, 0.64, 2.19], [8.16, 1.98, 6.94], [7.3, 3.96, 0.21], [8.24, 0.68, 4.14], [5.7, 6.02, 1.07], [10.68, 6.8, 8.65], [10.61, 8.39, 6.52], [3.24, 3.28, 3.0], [0.32, 9.47, 4.51], [0.96, 4.92, 7.66], [5.76, 4.16, 2.95], [0.7, 2.34, 6.92], [4.7, 10.2, 5.68], [5.27, 10.76, 11.26], [6.52, 6.76, 7.16], [7.96, 3.89, 8.93], [5.73, 8.38, 9.51], [7.24, 10.76, 6.51], [1.27, 5.86, 10.07], [3.91, 6.31, 10.25], [1.58, 7.04, 5.2], [3.62, 5.54, 4.08], [8.41, 8.22, 2.88], [9.96, 3.82, 7.38], [6.76, 8.55, 0.82], [1.14, 0.23, 2.7], [1.77, 7.55, 8.16], [4.07, 7.98, 4.56], [6.93, 6.19, 9.96], [9.36, 8.56, 0.4], [5.19, 9.83, 2.97], [2.42, 5.52, 0.95], [0.85, 5.18, 2.9], [10.15, 6.81, 4.08]], "Si": [[0.86, 6.26, 8.57], [8.19, 8.94, 1.47], [10.99, 8.5, 0.49], [4.12, 3.22, 9.34], [0.12, 3.52, 7.86], [4.29, 9.54, 4.27], [1.38, 6.34, 1.89], [4.4, 4.16, 3.78], [8.38, 3.48, 7.38], [7.94, 2.37, 0.27], [1.36, 10.64, 3.99], [7.56, 6.02, 6.19], [9.67, 7.52, 7.62], [6.93, 4.55, 9.96], [1.38, 1.88, 5.56], [2.67, 5.39, 10.7], [0.01, 11.29, 1.56], [8.46, 0.57, 2.57], [2.86, 6.96, 4.21], [4.23, 2.6, 6.39], [4.76, 9.62, 10.05], [8.65, 6.72, 3.49]], "Ti": [[1.59, 9.12, 9.07], [5.35, 7.06, 11.07], [1.46, 3.48, 2.77], [11.23, 10.26, 6.39], [11.28, 2.32, 11.05], [5.62, 11.04, 6.98]]}}, "density": {"method": "The volume that VASP's r²SCAN+rVV10 gave after the learned potential's quench.", "known_error": "It was 4% from the measured density (root mean square) in 45 oxide glasses and dense films.", "g_per_cm3": 2.4}, "thermal_conductivity": {"method": "Calculated by the harmonic theory of Allen and Feldman, in r²SCAN+rVV10 without spin, by our plane-wave PAW DFT code. That relaxed the cell's atoms again at its volume, to 0.003 eV/Å, and found its force constants by perturbation theory, at 500 eV and Γ. They were interpolated to 4×4×4 wavevectors, with the long-ranged forces of the Born charges. A mode's diffusivity sums its couplings to the others by the heat flux, and we gave that sum's delta function a Gaussian's standard deviation of 1.5 meV, which is four spacings of the lower half of the modes. The modes have Bose–Einstein statistics, and the structure is frozen at every temperature. Anharmonicity, the long free paths of sound waves, any electrons' heat and a film's interfaces are left out.", "known_error": "It usually reads low, and it failed its check on films. For about 55 bulk oxide glasses at room temperature, it gave a median 0.8 of the measured value, and 0.65 to 1.1 for eight in ten. About a quarter of those were measured as diffusivities, which we multiplied by our own heat capacities. For 19 oxide and nitride films the median was 0.8 too, but that range was 0.5 to 1.6, and it predicted the changes between one laboratory's films no better than assuming none. In–Zn and In–Ga–Zn oxides read 0.45 to 0.75, and no oxide of Hf or Zr could be checked. Other temperatures are nearly unchecked, and the cold values can be much lower still, as Si₃N₄'s was at 100 K.", "at_300_k_w_per_m_k": 0.859, "along_x_y_and_z_at_300_k_w_per_m_k": [0.848, 0.823, 0.907], "by_temperature_w_per_m_k": {"100 K": 0.438, "150 K": 0.6, "200 K": 0.713, "250 K": 0.796, "300 K": 0.859, "400 K": 0.948, "500 K": 1.01, "600 K": 1.04}}, "dielectric_response": {"method": "Perturbation theory in r²SCAN+rVV10 by our DFT code, on a shifted 2×2×2 mesh, with the ions' part from the harmonic modes at Γ. One soft mode can dominate that part in a cell.", "known_error": "These weren't themselves checked against measurements. In 356 oxide cells both constants were a median 2% above those of a method in VASP, whose static constant erred by about 25% against measured oxides. That one was 1.6 to 1.8 times too high for five of nine films with much La or Zr, and only 0.4 to 0.6 of the four highest measured constants, those of Nb₂O₅, SrTa₂O₆, LaLuO₃ and a bismuth borate.", "electronic_dielectric_constant": 2.47, "static_dielectric_constant": 5.0, "mean_born_charges_e": {"Al": 2.79, "O": -1.75, "Si": 3.37, "Ti": 3.82}}, "run_times": ["r²SCAN+rVV10 relaxation, perturbation theory with a field and Allen–Feldman sums in our DFT code (99 atoms): 460 s on 16 vCPUs (AMD EPYC)."]}